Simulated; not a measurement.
{"formula": "Y5ZrN6", "space_group": "C2/m", "property": "surface energy and work function", "of": {"face": "(0 1 0)", "termination": "Y2N2, with YZrN2 at 1.67 Å beneath it as cut"}, "method": {"name": "r²SCAN on a slab", "program": "dft", "known_error": "In our r²SCAN tests, work functions were 0.2 eV too low on average and up to 0.7 (37 faces of 16 crystals), and five elements' mean surface energies within 21% of measurement; compounds' are untested."}, "notes": ["The surface stress is rough: in our test on one face of a metal, it went from 0.8 to 1.9 N/m with the mesh and the thickness.", "The slab is bare and stoichiometric. A learned potential (PET-OMat) chose its cut and starting positions, from which r²SCAN relaxed it. A reconstruction may have been missed, and no other thickness was tried."], "caution": "Some of these results are doubtful; see the notes after them.", "values": {"surface_energy_J_per_m2": 2.17, "work_function_eV": 2.8, "tensile_surface_stress_averaged_over_directions_N_per_m": 0.5, "outer_atoms_move_out_from_slab_middle_A": {"N": -0.21, "Y": -0.06}}, "structure": {"cell": {"a": 5.916, "b": 10.249, "c": 5.915, "beta": 109.47}, "sites": [["Y", "2a", 0, 0, 0], ["Y", "4g", 0, 0.3339, 0], ["Y", "4h", 0, 0.1667, 0.5], ["Zr", "2d", 0, 0.5, 0.5], ["N", "4i", 0.261, 0, 0.7422], ["N", "8j", 0.2404, 0.3402, 0.7417]], "relaxed_in": "r²SCAN", "starting_structure": "a calculated one from the Alexandria database", "slab": {"atoms": 24, "thickness_A": 10.2, "surface_cell": {"a": 5.91, "b": 5.92, "gamma": 70.5}}}, "ground_state": {"method": "r²SCAN", "program": "dft", "energy_above_hull_meV_per_atom": 0, "magnetic_order": "none"}, "notes_on_the_results": {"notes": ["Those differ slightly, which adds to the error of any difference between the runs, and can by itself fail a check.", "The cut breaks 30.3 Y–Y (3.42 Å), 24.2 Y–N (2.42 to 2.51 Å) and 6.1 Y–Zr (3.42 Å) bonds per nm², for the two new faces together.", "The remaining notes are on the crystal's structure and ground state.", "The ground state's Fermi level lies about 1.3 eV above a gap of about 0.4 eV, with 1 electron between them for every 12 atoms."]}, "run_times": {"this_property": ["The learned potential PET-OMat, first guess at the structure, which DFT may not use (12 atoms): 9 s on 4 vCPUs (AMD EPYC).", "The learned potential PET-OMat, screening and relaxations of candidate slabs, 3 runs (at most 112 atoms): from 26 s (1 face) to 3.6 min (17 faces) on 16 vCPUs, summing to 4.5 min.", "r²SCAN relaxation in a fixed cell (60 atoms, 24 k-points, cell with vacuum, 5 steps): 5 s on one H100 GPU.", "r²SCAN relaxation in a fixed cell, 2 runs (cell with vacuum, 5 steps): 35 s (24 atoms, 49 k-points) and 52 s (60 atoms, 20 k-points) on 16 vCPUs (Intel Xeon).", "r²SCAN single point, 2 runs: 2.1 min (12 atoms, 1,296 k-points) and 3.7 min (60 atoms, 48 k-points, cell with vacuum) on 4 vCPUs (Intel Xeon 6975P-C).", "r²SCAN single point (60 atoms, 48 k-points, cell with vacuum): 4 s on one H100 GPU.", "r²SCAN single point, 2 runs (12 atoms): 36 s (1,300 k-points) and 44 s (1,296 k-points) on 16 vCPUs (Intel Xeon).", "r²SCAN single point (24 atoms, 100 k-points, cell with vacuum): 52 s on 16 vCPUs (Intel Xeon).", "Together these used 2.6 vCPU-hours and 9 s of an H100.", "These runs were for 3 cuts of its faces together."]}}